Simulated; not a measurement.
{"formula": "Li3FeN2", "space_group": "Ibam", "property": "electric field gradients and quadrupole couplings", "method": {"name": "r²SCAN", "program": "dft", "known_error": "In our tests on 74 crystals, none a known magnet or with a U, 83 quadrupole couplings lay typically 10% from the measured ones, but small ones can be far off, and in four salts with nearly degenerate d orbitals Fe's Mössbauer splittings were mostly 1.6 to 3 times too large."}, "notes": ["The gradients are for atoms at rest. Vzz is the tensor's principal value of largest size. A coupling is the size of eQVzz/h, for the isotope's tabulated quadrupole moment Q (Stone, IAEA, INDC(NDS)-0833, 2021). A site's number counts its element's sites in the structure's order.", "The gradients are those of the magnetic state, whose order, uneven filling of the orbitals or slight distortion can give a site a gradient or an asymmetry that the structure's symmetry forbids. Where it makes a site's atoms differ, the largest is given. An NQR line leaves out the hyperfine field of that order, which would split it.", "The remaining notes are on the crystal's structure and ground state.", "r²SCAN can choose the wrong magnetic order, or give one to a crystal that really has none."], "caution": "Some of these results are doubtful; see the notes after them.", "structure": {"cell": {"a": 4.828, "b": 9.579, "c": 4.758}, "sites": [["Li", "4a", 0, 0, 0.25], ["Li", "8g", 0, 0.2409, 0.25], ["Fe", "4b", 0.5, 0, 0.25], ["N", "8j", 0.2253, 0.3851, 0]], "relaxed_in": "r²SCAN", "starting_structure": "a calculated one from the Materials Project"}, "values": {"sites": {"Li1": {"Vzz_1e21_V_per_m2": 0.09, "asymmetry": 0.03, "isotope": "7Li", "quadrupole_coupling_size_MHz": 0.087, "highest_NQR_line_MHz": 0.044}, "Li2": {"Vzz_1e21_V_per_m2": 0.016, "asymmetry": 0.83, "isotope": "7Li", "quadrupole_coupling_size_MHz": 0.015, "highest_NQR_line_MHz": 0.008}, "Fe": {"Vzz_1e21_V_per_m2": -4.08, "asymmetry": 0.03}, "N": {"Vzz_1e21_V_per_m2": -1.97, "asymmetry": 0.23, "isotope": "14N", "quadrupole_coupling_size_MHz": 0.973, "highest_NQR_line_MHz": 0.786}}}, "ground_state": {"method": "r²SCAN", "program": "dft", "energy_above_hull_meV_per_atom": 0, "magnetic_order": "antiferromagnetic"}, "notes_on_the_results": {"notes": ["By Löwdin's projections, N's p orbital along the axis of Vzz holds 1.64 electrons, and the two across it 1.52 each on average. These counts move charge from anions to cations, so they compare only between sites with like neighbours, and to about 0.03 electron. In our tests an imbalance of under 0.2 electron followed the gradient poorly.", "Where the asymmetry is near 1, Vzz's sign and axis say little.", "The remaining notes are on the crystal's structure and ground state.", "The crystal's relaxation began in space group C2/m with 12 atoms in the primitive cell, and ended within 0.03 Å of the higher symmetry of space group Ibam.", "Without a U, the gap in r²SCAN of a compound with moments on an open d shell can be several times too narrow."]}, "run_times": {"this_property": ["r²SCAN single point with electric field gradients (24 atoms, 192 k-points, spin-polarised): 19 s on 16 vCPUs (AMD EPYC).", "r²SCAN single point (24 atoms, 192 k-points, spin-polarised): 18 s on 16 vCPUs (AMD EPYC).", "Together these used 9.9 vCPU-minutes."]}}